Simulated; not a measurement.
{"formula": "TeI3Br", "space_group": "Pmn2_1", "property": "orbital make-up of the electronic states", "method": {"name": "r²SCAN+rVV10, with Löwdin's projections of the states", "program": "our DFT code", "known_error": "In our tests on 61 crystals, our DFT code and VASP agreed within 0.05 eV on a centre and 1 point on a share nine times in ten, but another choice of orbitals often changes a share by 10 to 60% of itself, and typically moves a centre by 0.1 eV, or by 0.3 for an early metal's d and 0.7 for a metal's p."}, "notes": ["Our DFT code projects the states on free atoms' orbitals, made orthogonal by Löwdin's method, and our own script averages over energy, so counts and shares are approximate.", "A shell's centre is the mean energy of the middle 80% of its filled states, over all its element's atoms, and its marks are the means around their 10% and 90% points. Its count includes its share of the bonds, so a formally empty shell has one too.", "Energies are from the valence-band top, and states are counted down to −17 eV. A shell may have gaps between its marks, so its centre is a mean and needn't be a level. Weight in a distant band can pull a mark far out, and the centre too.", "The shares of the highest filled and the lowest empty state are means over any states that are degenerate with them. Those within 0.3 eV can differ, since a flatter band nearby can outweigh that state.", "The rest of the states lies in shells that aren't named, such as most elements' outer s, or in no orbital, as between the atoms.", "These states are calculated without spin–orbit coupling, which would split Br 4p, I 5p and Te 5p.", "The remaining notes are on the crystal's structure and ground state.", "With spin–orbit coupling a gap in r²SCAN+rVV10 is usually too narrow, so it needn't be nearer the real one than the gap without."], "caution": "The crystal's structure or ground state is in some doubt; see the notes after the results.", "values": {"filled_shells": {"Te 5s": {"electrons_per_atom": 1.9, "centre_eV": -11.43, "lower_mark_eV": -14.8, "upper_mark_eV": -5.9}, "Te 5p": {"electrons_per_atom": 3.4, "centre_eV": null, "lower_mark_eV": null, "upper_mark_eV": -0.8}, "I 5p": {"electrons_per_atom": 5.1, "centre_eV": -1.75, "lower_mark_eV": -4.3, "upper_mark_eV": -0.4}, "Br 4p": {"electrons_per_atom": 5.3, "centre_eV": -1.96, "lower_mark_eV": -4.4, "upper_mark_eV": -0.7}}, "shares_within_0.3_eV_of_the_valence_band_top_percent": {"I 5p": 76, "Br 4p": 11, "Te 5p": 10, "Te 5s": 1, "the rest": 2}, "shares_within_0.3_eV_of_the_conduction_band_bottom_percent": {"I 5p": 54, "Te 5p": 36, "Br 4p": 3, "Te 5s": 3, "the rest": 4}, "shares_of_the_highest_filled_state_percent": {"I 5p": 76, "Te 5p": 13, "Br 4p": 7, "Te 5s": 2, "the rest": 3}, "shares_of_the_lowest_empty_state_percent": {"I 5p": 54, "Te 5p": 37, "Te 5s": 3, "Br 4p": 3, "the rest": 3}}, "structure": {"cell": {"a": 10.312, "b": 8.964, "c": 4.465}, "sites": [["Te", "2a", 0, 0.1836, 0], ["I", "2a", 0, 0.8422, 0.1986], ["I", "4b", 0.2234, 0.1998, 0.353], ["Br", "2a", 0, 0.4633, 0.8791]], "relaxed_in": "r²SCAN+rVV10", "starting_structure": "a calculated one from the Alexandria database"}, "ground_state": {"method": "r²SCAN+rVV10", "program": "our DFT code", "energy_above_hull_meV_per_atom": 54, "magnetic_order": "none"}, "notes_on_the_results": {"notes": ["Part of Te 5p lies far down, among the s bands, which pull its lower mark down to −8.4 eV, and can pull its centre too, which comes out at −3.79 eV, so neither is given as a value.", "The remaining notes are on the crystal's structure and ground state.", "The crystal's relaxation moved far from the starting structure.", "In our tests on crystals of molecules, so narrow a gap in r²SCAN+rVV10 was typically 25 to 40% narrower than HSE06's, which may itself be too narrow."]}, "run_times": {"this_property": ["Our DFT code, r²SCAN+rVV10 single point with density of states (10 atoms, 54 k-points, 546-point k-mesh for the density of states): 74 s on 16 vCPUs (Intel Xeon)."]}}